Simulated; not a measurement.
{"formula": "YVMnSi2", "space_group": "I-4m2", "property": "magnetic ground state among collinear orders", "method": {"name": "r²SCAN", "program": "dft", "known_error": "On metals of V to Ni other than oxides and halides in our tests, it told rightly whether a magnet has a net moment or is an antiferromagnet in 82 of 96, made strong magnets' net moments 14% too large on average, and gave moments to 13 of 22 that have no magnetic order. Its competing phases and elements may have used any of our builds. Put on one zero, their energies agreed within 0.13 meV per atom in nine of ten, but about one magnetic run in fifty ended in another state."}, "notes": ["The moments are spins alone, and a site's is that within a sphere whose radius is about 0.4 of its atom's shortest bond.", "Moments that are too large can reverse the polarisation's sign, as they do in iron.", "In our tests r²SCAN made most magnetic metals' net moments too large, a few by over half. A weak moment can be several times too large, and even a large one may not be real."], "caution": "Some of these results are doubtful; see the notes after them.", "structure": {"cell": {"a": 3.959, "c": 10.742}, "sites": [["Y", "2a", 0, 0, 0], ["V", "2c", 0, 0.5, 0.25], ["Mn", "2d", 0, 0.5, 0.75], ["Si", "4e", 0, 0, 0.3886]], "relaxed_in": "r²SCAN", "starting_structure": "a calculated one from the Alexandria database"}, "values": {"magnetic_order": "ferrimagnetic", "kind_of_order_is_decided_in_this_method": true, "net_moment_μB_per_formula_unit": 0.79, "magnetisation_T": 0.11, "site_moments_μB": {"Y": -0.09, "V": -1.71, "Mn": 3.08}, "spin_polarisation_at_fermi_level_percent": -38, "list_of_orders": [{"order": "the ground state's order (spins opposed in all of the Mn–V pairs at 2.80 Å and all at 5.37 Å)", "energy_meV_per_magnetic_atom": 0}, {"order": "spins opposed in all of the Mn–V pairs at 2.80 Å and none at 5.37 Å", "energy_meV_per_magnetic_atom": 102}, {"order": "spins opposed in half of the Mn–V pairs at 2.80 Å and none at 5.37 Å (1.3 μB on V)", "energy_meV_per_magnetic_atom": 129}, {"order": "spins opposed in half of the Mn–V pairs at 2.80 Å and half at 5.37 Å (0.8 μB on V)", "energy_meV_per_magnetic_atom": 167}]}, "ground_state": {"method": "r²SCAN", "program": "dft", "energy_above_hull_meV_per_atom": 18}, "notes_on_the_results": {"notes": ["By their coarse meshes of k-points, the list's energies can be several meV off.", "The polarisation is averaged over about 0.1 eV, and is negative since it favours the minority spin.", "Spins are opposed in all of the Mn–V pairs at 2.80 Å and in none of the Mn–Mn pairs at 3.96 Å.", "This is the lowest state found from eight collinear starts. The list's distances and energies, per V or Mn atom, are from rougher runs with fewer k-points, on the structure relaxed from parallel spins. Some spins of a parallel start turned over by themselves, so there is no relaxed parallel state to compare with. The list leaves out further states, from +173 up."]}}